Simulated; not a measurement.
{"formula": "Mg", "space_group": "P6_3/mmc", "property": "relaxed structure and ground state", "method": {"name": "PBE+D3", "program": "dft", "in_general": "The crystal is relaxed with density functional theory in a plane-wave PAW code, using PBE+D3, with spin. That is PBE, a GGA functional, with the D3(BJ) correction for dispersion forces. DFT starts from a learned potential's guess (PET-MAD or PET-OMat) where that lies near the starting structure, and from the starting structure too where the guess goes far. A few collinear magnetic orders are tried wherever a moment survives, and the relaxation keeps the starting symmetry unless such an order lowers it. All this is at 0 K, for perfectly ordered crystals, without zero-point energy, spin–orbit coupling or a Hubbard U."}, "structure": {"cell": {"a": 3.138, "c": 5.094}, "sites": [["Mg", "2c", "1/3", "2/3", 0.25]], "relaxed_in": "PBE+D3", "starting_structure": "a measured one from the Crystallography Open Database", "before_relaxation": {"space_group": "P6_3/mmc", "cell": {"a": 3.209, "c": 5.21}, "sites": [["Mg", "2c", "1/3", "2/3", 0.25]]}}, "values": {"volume_Å3_per_atom": 21.72, "density_g_per_cm3": 1.86, "formation_energy_eV_per_atom": 0.0, "band_gap_eV": 0.0, "magnetic_order": "none"}, "measured": ["Measured at 298 K: a = 3.209 Å and c = 5.210 Å (Straumanis, Journal of Applied Physics, 1949; COD 9012001). The relaxed volume is 6.5% smaller."], "notes_on_the_results": {"notes": ["Relaxed Mg: space group P6_3/mmc, 2 atoms in the primitive cell, 21.72 Å³ per atom, 1.86 g/cm³", "Neighbours: Mg has 12 Mg (6 at 3.13 and 6 at 3.14 Å) [anticuboctahedron].", "Formation energy: 0.000 eV per atom, from hcp Mg (space group P6_3/mmc).", "Magnetism: no moments survive from a start with parallel spins.", "Band gap (PBE+D3): none, so it is a metal. The density of states at the Fermi level, averaged over about 0.1 eV, is 0.40 per eV per atom."]}, "run_times": {"this_calculation": ["PBE+D3 single point (2 atoms, 245 k-points, spin-polarised): 1 s on 4 vCPUs (AMD EPYC).", "PBE+D3 relaxation, 2 runs (2 atoms, 5 steps): 4 s (2,560 k-points) and 6 s (5,733 k-points) on 4 vCPUs (AMD EPYC).", "PBE+D3 single point with band energies (2 atoms, 1,176 k-points, bands at 356 k-points): 2 s on 4 vCPUs (AMD EPYC).", "s-dftd3, D3 dispersion energies at several volumes (2 atoms): 1 s on 4 vCPUs (AMD EPYC).", "Together these used 56 vCPU-seconds."]}}